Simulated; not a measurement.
{"formula": "Zr4Co4Ge7", "space_group": "I4/mmm", "property": "electric field gradients and quadrupole couplings", "method": {"name": "r²SCAN", "program": "dft", "known_error": "In our tests on 74 crystals, none a known magnet or with a U, 83 quadrupole couplings lay typically 10% from the measured ones, but small ones can be far off, and in four salts with nearly degenerate d orbitals Fe's Mössbauer splittings were mostly 1.6 to 3 times too large."}, "notes": ["The gradients are for atoms at rest. Vzz is the tensor's principal value of largest size. A coupling is the size of eQVzz/h, for the isotope's tabulated quadrupole moment Q (Stone, IAEA, INDC(NDS)-0833, 2021). A site's number counts its element's sites in the structure's order.", "The gradients are those of the magnetic state, whose order, uneven filling of the orbitals or slight distortion can give a site a gradient or an asymmetry that the structure's symmetry forbids. Where it makes a site's atoms differ, the largest is given. An NQR line leaves out the hyperfine field of that order, which would split it."], "caution": "The crystal's structure or ground state is in some doubt; see the notes after the results.", "values": {"sites": {"Zr1": {"Vzz_1e21_V_per_m2": 3.7, "asymmetry": 0.37, "isotope": "91Zr", "quadrupole_coupling_size_MHz": 15.8, "highest_NQR_line_MHz": 4.61}, "Zr2": {"Vzz_1e21_V_per_m2": 3.83, "asymmetry": 0.52, "isotope": "91Zr", "quadrupole_coupling_size_MHz": 16.3, "highest_NQR_line_MHz": 4.66}, "Co": {"Vzz_1e21_V_per_m2": -2.17, "asymmetry": 0.78, "Vzz_axis": "at right angles to c", "isotope": "59Co", "quadrupole_coupling_size_MHz": 22.1, "highest_NQR_line_MHz": 4.42}, "Ge1": {"Vzz_1e21_V_per_m2": 11.2, "asymmetry": 0.0, "isotope": "73Ge", "quadrupole_coupling_size_MHz": 53.2, "highest_NQR_line_MHz": 8.87}, "Ge2": {"Vzz_1e21_V_per_m2": 5.49, "asymmetry": 0.65, "isotope": "73Ge", "quadrupole_coupling_size_MHz": 26.0, "highest_NQR_line_MHz": 4.19}, "Ge3": {"Vzz_1e21_V_per_m2": 11.1, "asymmetry": 0.11, "isotope": "73Ge", "quadrupole_coupling_size_MHz": 52.6, "highest_NQR_line_MHz": 8.76}, "Ge4": {"Vzz_1e21_V_per_m2": -7.02, "asymmetry": 0.36, "isotope": "73Ge", "quadrupole_coupling_size_MHz": 33.3, "highest_NQR_line_MHz": 5.49}}}, "structure": {"cell": {"a": 13.169, "c": 5.237}, "sites": [["Zr", "8h", 0.361, 0.361, 0], ["Zr", "8i", 0.1967, 0, 0], ["Co", "16k", 0.1477, 0.6477, 0.25], ["Ge", "4e", 0, 0, 0.2503], ["Ge", "8h", 0.2082, 0.2082, 0], ["Ge", "8i", 0.4065, 0, 0], ["Ge", "8j", 0.2069, 0.5, 0]], "relaxed_in": "r²SCAN", "starting_structure": "a calculated one from the Materials Project"}, "ground_state": {"method": "r²SCAN", "program": "dft", "energy_above_hull_meV_per_atom": 0, "magnetic_order": "antiferromagnetic"}, "notes_on_the_results": {"notes": ["By Löwdin's projections, Co's d orbitals hold 7.99 electrons, and dxy + dx²−y² − (dxz + dyz)/2 − dz² is −0.13, with z along the axis of Vzz. These counts move charge from anions to cations, so they compare only between sites with like neighbours, and to about 0.03 electron. A positive imbalance makes Vzz more positive, but uneven p orbitals, which aren't counted, often outweigh it.", "At Zr1, Zr2, Ge1, Ge2, Ge3 and Ge4, a coarser mesh of k-points may change the gradient by up to a quarter, or by 0.04 × 10²¹ V/m² where it is small.", "The remaining notes are on the crystal's structure and ground state.", "DFT often gives a metal weak moments that the real one lacks, so this one's may not be real."]}, "run_times": {"this_property": ["r²SCAN single point with electric field gradients, 2 runs (30 atoms, spin-polarised): 1.9 min (160 k-points) and 3.9 min (320 k-points) on 16 vCPUs (AMD EPYC).", "r²SCAN single point (30 atoms, 192 k-points, spin-polarised): 2.7 min on 16 vCPUs (AMD EPYC).", "Together these used 2.3 vCPU-hours."]}}